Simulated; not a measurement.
{"film": "amorphous Ga–Zn oxide (Ga:Zn = 2:1)", "defect": "one added H", "method": "Plane-wave PAW DFT in VASP 6.6.1, with the potentials In_d, Ga_d_GW, Zn, O and H, at 450 eV, in a periodic amorphous cell of about 72 metal atoms, made self-consistent at the one k-point (¼, ¼, ¼). Each run begins with a rough one in PBEsol, which in a charged cell gives a BRMIX warning, as it starts from neutral atoms. Every run is a single point at a structure that r²SCAN relaxed in our DFT code, in a cell that a learned potential had quenched. A defect's structure is a minimum from a search about one site. It needn't be the lowest there, nor its charge the stable one. The cell has one defect for about 100 O, and a uniform background cancels any charge. Its O are matched to the perfect film's by the least movement, which also names any vacant site, and a distance from the defect is from the nearest of that site and its H. r²SCAN and LAK are meta-GGAs, and HSE06 is a screened hybrid. A shift is a core electron's binding energy, as XPS sees it, less its element's mean in the perfect cell. An initial-state shift has no hole, and is that of the depth of r²SCAN's 1s level, for the metals too. A shift with the hole comes from the cost in total energy of taking an electron from one atom's O 1s, In 3d, Ga 2p or Zn 2p shell and out of the cell, while the valence electrons relax, without spin, and the atoms and the other core electrons are held. That cost less the 1s level's depth is set against its mean over eight O, or two atoms of that metal, drawn at random from the perfect cell, and the difference is added to the initial-state shift. A defect's cell is aligned with the perfect one on the levels of the half of the atoms that lie furthest from the defect. The atoms described are any hydroxyl's O, the nearest metal to any H on metal and, where electrons are trapped, the nearby metal or pair of metals whose spheres gain most s electrons in r²SCAN. Beside an H, those must also match the metals that hold the electrons in our DFT code. If that leaves no O or no metal, the most changed one is added, which is that within 4 Å whose 1s level the defect moves most, up or down. In, Ga and Zn count as bonded to O within 2.65, 2.35 and 2.5 Å, and to H within 2.45, 2.2 and 2.25, and H to O within 1.3.", "film's_making": "The film is modelled by 8 cubic, periodic and stoichiometric cells of 168 atoms, with no surface and no hydrogen of their own. A learned potential cooled each from a melt, at 10 K/ps from 1,900 to 700 K, at no pressure. r²SCAN relaxed the cells to zero pressure, though a cube keeps a shear stress of about 1 GPa, and aged them: it put a vacancy (neutral, and +2) or a proton at each O, or a hydride beside each metal atom, relaxed, undid that and relaxed again, and kept any form that was over 0.04 eV lower with no O–O or metal–metal bond. A wider search can still find lower ones. A sputtered or ALD film isn't made so, and its structure may differ.", "known_errors": "An initial-state shift can have the wrong sign beside a defect: in our first 450 or so defects, r²SCAN's hole added 0.4 to 1.0 eV at a hydroxyl, and took 0.3 to 1.0 eV from a metal with trapped electrons, 0.2 ± 0.1 from a hydride's metal and 0.1 ± 0.2 from an O beside a vacancy. Beside a charged defect that was alone, with no free carriers, the shifts would be roughly 0.2 eV higher for each positive charge and lower for each negative one, which can be 100% of them, and that isn't added. The few drawn atoms leave the zero of the shifts with a hole unsure by about 0.04 eV, or 8% of a shift of 0.5 eV. In five defects' cells, a cutoff of 600 eV or four k-points moved r²SCAN's shifts by at most 0.01 eV, or 2% of their mean size. Between gases, such shifts were within about 5% of those of PySCF with all electrons, though each metal had only two or three gases. No larger cell was tried, and no second code has repeated a film.", "lab_check": "Against hydroxyls' measured O 1s shifts in eight crystalline hydroxides and oxyhydroxides, r²SCAN's were 14% (0.16 eV) off on average, mostly too small, which passes our bar of 25%. LAK's and HSE06's were 12% off. In amorphous InGaZnO₄, ZnGa₂O₄ and ZnAl₂O₄, seven separations of O 1s from a metal's line, less the same in that metal's own oxide, were 92% (0.23 eV) off in r²SCAN, which misses that bar, though the sources themselves scatter by 0.1 to 0.3 eV. The shifts of metal–metal bonds in GaSe and InSe had the right sign and were 33% too small, but are too few for a test. No shift at a vacancy or a hydride was checked.", "series": "XPS shifts: added H atoms in amorphous Ga–Zn oxide (Ga:Zn = 2:1)", "cell": {"name": "cell 2, site 87", "atoms_with_no_defect": "Ga48 Zn24 O96", "side_Å": 12.77, "film's_density_g/cm³": 5.08}, "charge": "−1", "hydrogen_is": "H on metal", "atoms_within_4_Å_of_the_defect_or_described_below,_by_their_numbers_in_this_cell,_xyz_in_Å": "H 168: 0.00 0.00 0.00; Zn 53: 0.16 0.11 1.57; Zn 58: 0.90 -1.22 -0.75; Zn 55: -2.08 -0.45 -1.12; O 94: -0.66 -1.58 -1.78; O 107: -2.57 0.51 0.55; O 129: 2.28 -0.06 -1.45; O 87: 1.37 1.58 1.79; Zn 59: 1.48 1.64 -1.66; O 148: -0.93 2.80 0.38; O 91: -0.19 2.11 -2.33; O 101: -0.39 -0.84 3.02; O 90: 1.91 -2.58 0.17; Ga 46: -2.45 2.16 1.38; Ga 11: 0.27 3.09 2.02; Ga 35: -1.06 3.37 -1.32; Zn 48: -1.68 -2.15 2.69; O 130: -2.82 0.45 -2.67; Zn 70: -1.27 1.10 -3.57; O 85: -0.60 -3.52 1.74; O 92: -3.58 -1.67 -0.51", "about_this_form": ["This form came from a search for H on metal, which usually isn't the lowest at this charge: in r²SCAN a hydroxyl beside a metal–metal bond is often lower.", "The film doesn't go back once this defect is undone, so its changes include a lasting rearrangement."], "atoms": [{"line": "O 1s of atom 94", "is": "the most changed O within 4 Å", "neighbours_(and_how_many_O_each_metal_has)": "Ga at 1.80 Å (4 O), Zn at 1.90 Å (3 O), Zn at 1.93 Å (4 O)", "from_the_defect_Å": 2.47, "in_the_perfect_film": "Ga at 1.83 Å (4 O), Zn at 1.84 Å (3 O), Zn at 1.93 Å (4 O)", "moved_from_there_Å": 0.13, "initial-state_shift_in_r²SCAN_eV": -0.38, "of_which_the_change_from_the_perfect_film_eV": -0.46, "shift_with_the_hole_eV": {"r²SCAN": -0.4, "LAK": -0.41, "HSE06": -0.42}}, {"line": "Zn 2p of atom 53", "is": "the nearest metal to an H on metal", "neighbours": "O at 1.82 and 1.92 Å; H at 1.58 Å; nearest metal Zn at 2.78 Å", "from_the_defect_Å": 1.58, "in_the_perfect_film": "O at 1.81, 1.90, 2.14 and 2.16 Å; nearest metal Ga at 2.71 Å", "moved_from_there_Å": 0.78, "initial-state_shift_in_r²SCAN_eV": 0.78, "of_which_the_change_from_the_perfect_film_eV": 0.8, "shift_with_the_hole_eV": {"r²SCAN": 0.24, "LAK": 0.17, "HSE06": 0.23}}], "other_atoms_within_4_Å": {"columns": "the atom (and its neighbours), its distance from the defect in Å, its initial-state shift in r²SCAN, and the change in that from the perfect film, in eV", "rows": ["Zn 58 (3 O and 1 H, was 3 O) 1.69 0.22 -0.35", "Zn 55 (4 O) 2.40 -0.24 0.01", "O 107 (Ga2Zn) 2.68 -0.26 -0.11", "O 129 (GaZn2) 2.70 -0.44 -0.01", "O 87 (Ga2Zn, was GaZn2) 2.75 -0.45 0.06", "Zn 59 (4 O) 2.76 0.26 0.33", "O 148 (Ga3) 2.97 -0.79 -0.16", "O 91 (GaZn2) 3.15 -0.18 0.02", "O 101 (Zn3) 3.16 -1.04 0.20", "O 90 (Ga2Zn) 3.21 0.23 -0.01", "Ga 46 (5 O) 3.54 -0.54 -0.11", "Ga 11 (5 O) 3.70 -0.75 -0.09", "Ga 35 (4 O) 3.77 -0.37 -0.04", "Zn 48 (4 O) 3.83 -0.23 0.20", "O 130 (GaZn2) 3.91 -0.51 0.10", "Zn 70 (4 O) 3.95 -0.02 0.08", "O 85 (Ga2Zn) 3.97 -0.45 0.02", "O 92 (Ga2Zn) 3.98 -0.39 0.03"]}, "initial-state_shifts_in_r²SCAN_of_the_cell's_96_O": {"mean_change_from_the_perfect_film_of_the_11_within_4_Å_eV": -0.03, "greatest_eV": {"here": 0.93, "at_the_same_sites_in_the_perfect_film": 0.93}, "number_over_+0.8_eV": {"here": 3, "at_the_same_sites_in_the_perfect_film": 3}}, "rough_addition_to_the_shifts_beside_the_defect_if_it_were_alone,_with_no_background_or_free_carriers,_as_a_point_charge_in_the_film's_calculated_static_permittivity_eV": -0.25, "mean_seconds_for_one_hole_on_16_vCPUs,_with_the_last_two_starting_from_r²SCAN's_orbitals": {"the start in PBEsol": 288, "r²SCAN": 318, "LAK": 348, "HSE06": 3126}, "run_times": ["r²SCAN ground state, with core levels and field gradients, in VASP, 2 runs (168 to 169 atoms): 451 to 457 s each on 16 vCPUs (AMD EPYC, Intel Xeon).", "single points with a core hole in r²SCAN, then LAK, then HSE06, in VASP, 2 runs (169 atoms): 3,965 to 4,198 s each on 16 vCPUs (AMD EPYC).", "LAK ground state, with core levels and field gradients, in VASP (169 atoms): 804 s on 16 vCPUs (AMD EPYC).", "HSE06 ground state, with core levels and field gradients, in VASP (169 atoms): 3,836 s on 16 vCPUs (AMD EPYC)."]}